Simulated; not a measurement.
{"film": "amorphous In–Ga oxide (In:Ga = 1:5)", "defect": "one added H", "method": "Plane-wave PAW DFT in VASP 6.6.1, with the potentials In_d, Ga_d_GW, Zn, O and H, at 450 eV, in a periodic amorphous cell of about 72 metal atoms, made self-consistent at the one k-point (¼, ¼, ¼). Each run begins with a rough one in PBEsol, which in a charged cell gives a BRMIX warning, as it starts from neutral atoms. Every run is a single point at a structure that r²SCAN relaxed in our DFT code, in a cell that a learned potential had quenched. A defect's structure is a minimum from a search about one site. It needn't be the lowest there, nor its charge the stable one. The cell has one defect for about 100 O, and a uniform background cancels any charge. Its O are matched to the perfect film's by the least movement, which also names any vacant site, and a distance from the defect is from the nearest of that site and its H. r²SCAN and LAK are meta-GGAs, and HSE06 is a screened hybrid. A quadrupole coupling, as NMR sees it, is C_Q = eQV_zz/h, where V_zz is the largest principal value in size of the electric field gradient at the nucleus, with the atoms at rest and no spin. η is that tensor's asymmetry, from 0 to 1, and near 1 the sign of C_Q means little. Q is 2.85783 for ²H, −25.58 for ¹⁷O, 772 for ¹¹⁵In, 107 for ⁷¹Ga and 122 for ⁶⁷Zn, in mb (Pyykkö, Mol. Phys. 116, 1328, 2018), the last good to 8%. The cores are frozen, so their polarisation is left out. The atoms described are any H, any hydroxyl's O, the nearest metal to any H on metal and, where electrons are trapped, the nearby metal or pair of metals whose spheres gain most s electrons in r²SCAN. Beside an H, those must also match the metals that hold the electrons in our DFT code. If that leaves no O or no metal, the most changed one is added, which is that within 4 Å whose 1s level the defect moves most, up or down. In, Ga and Zn count as bonded to O within 2.65, 2.35 and 2.5 Å, and to H within 2.45, 2.2 and 2.25, and H to O within 1.3.", "film's_making": "The film is modelled by 8 cubic, periodic and stoichiometric cells of 180 atoms, with no surface and no hydrogen of their own. A learned potential cooled each from a melt, at 10 K/ps from 1,900 to 700 K, at no pressure. r²SCAN relaxed the cells to zero pressure, though a cube keeps a shear stress of about 1 GPa, and aged them: it put a vacancy (neutral, and +2) or a proton at each O, or a hydride beside each metal atom, relaxed, undid that and relaxed again, and kept any form that was over 0.04 eV lower with no O–O or metal–metal bond. A wider search can still find lower ones. A sputtered or ALD film isn't made so, and its structure may differ.", "known_errors": "Against PySCF's r²SCAN with all electrons in 11 small molecules, the gradients at In, Ga and Zn were on average 10 to 12% too small with the usual potentials, and 2 to 4% with semicore ones, which free the next s and p shells. With either they were about 4% too small at O, and 3% too large at H. In four cells of amorphous InGaZnO₄, semicore potentials raised In's by 10%, Ga's by 9% and Zn's by 4%. No value here is corrected for that. In five defects' cells with the usual potentials, a cutoff of 600 eV or four k-points moved an element's in r²SCAN by under 1% on average. No larger cell was tried, and no second code has repeated a film.", "lab_check": "Against seven measured couplings of Zn, Ga and O in crystalline oxides and hydroxides, r²SCAN's median miss was 20%, which misses our bar of 15%, LAK's 20% and HSE06's 18%. r²SCAN's were 20 to 26% too small at three Ga, 43% at the one Zn, and up to 17% too large at three O. With semicore potentials, which we tried afterwards, its median miss was 18%. We found none at In or H, or in a film.", "series": "Quadrupole couplings: added H atoms in amorphous In–Ga oxide (In:Ga = 1:5)", "cell": {"name": "cell 2, site 177", "atoms_with_no_defect": "In12 Ga60 O108", "side_Å": 12.98, "film's_density_g/cm³": 5.5}, "charge": "−1", "hydrogen_is": "H on metal", "atoms_within_4_Å_of_the_defect_or_described_below,_by_their_numbers_in_this_cell,_xyz_in_Å": "H 180: 0.00 0.00 0.00; Ga 13: -1.05 -1.15 0.36; In 10: 0.78 -0.52 -2.29; O 108: -0.60 -1.96 -1.40; O 104: -0.14 1.49 -2.05; O 136: -1.83 0.03 1.76; O 139: -0.02 -2.29 1.59; O 80: 2.45 -0.71 1.19; O 177: 0.82 1.69 2.30; Ga 65: -1.03 1.61 2.34; O 173: 2.48 0.87 -1.54; Ga 59: 1.40 2.35 -1.62; O 96: -3.06 0.71 -0.94; Ga 23: 1.86 -2.39 1.66; O 156: 2.13 -2.09 -1.74; O 85: -2.70 -2.17 0.44; Ga 27: 2.30 0.53 2.61; O 114: -1.95 2.79 1.14; In 3: 0.79 -3.49 -1.07; In 6: 3.86 0.24 -0.06; O 89: 1.36 3.66 -0.35; Ga 51: -3.12 2.40 -0.22", "about_this_form": ["This form came from a search for H on metal, which usually isn't the lowest at this charge: in r²SCAN a hydroxyl beside a metal–metal bond is often lower."], "nuclei": [{"nucleus": "²H of atom 180", "is": "an H on metal", "neighbours_(and_how_many_O_each_metal_has)": "Ga at 1.60 Å (4 O); nearest O at 2.48 and 2.54 Å", "C_Q_MHz": {"r²SCAN": 0.063, "LAK": 0.066, "HSE06": 0.064}, "η": {"r²SCAN": 0.25, "LAK": 0.25, "HSE06": 0.25}}, {"nucleus": "¹⁷O of atom 136", "is": "the most changed O within 4 Å", "neighbours_(and_how_many_O_each_metal_has)": "Ga at 1.87 Å (4 O), Ga at 1.87 Å (5 O), Ga at 1.99 Å (4 O)", "from_the_defect_Å": 2.54, "in_the_perfect_film": "Ga at 1.85 Å (4 O), Ga at 1.92 Å (5 O), Ga at 1.94 Å (4 O)", "moved_from_there_Å": 0.11, "in_the_perfect_film_in_r²SCAN": {"C_Q_MHz": 6.7, "η": 0.28}, "C_Q_MHz": {"r²SCAN": 5.64, "LAK": 5.31, "HSE06": 5.81}, "η": {"r²SCAN": 0.18, "LAK": 0.17, "HSE06": 0.2}}, {"nucleus": "⁷¹Ga of atom 13", "is": "the nearest metal to an H on metal", "neighbours": "O at 1.94, 1.96, 1.99 and 1.99 Å; H at 1.60 Å; nearest metal Ga at 2.96 Å", "from_the_defect_Å": 1.6, "in_the_perfect_film": "O at 1.79, 1.85, 1.85 and 1.89 Å; nearest metal Ga at 2.93 Å", "moved_from_there_Å": 0.33, "in_the_perfect_film_in_r²SCAN": {"C_Q_MHz": -21.5, "η": 0.78}, "C_Q_MHz": {"r²SCAN": -28.3, "LAK": -28.5, "HSE06": -29.2}, "η": {"r²SCAN": 1.0, "LAK": 1.0, "HSE06": 0.98}}], "other_atoms_within_4_Å": {"columns": "the atom (and its neighbours), its distance from the defect in Å, C_Q in MHz in the perfect film in r²SCAN, the same here in r²SCAN, LAK and HSE06, and η here in r²SCAN", "rows": ["In 10 (6 O) 2.47 98 113 112 117 0.35", "O 108 (In3Ga, was In2Ga) 2.48 4.91 1.49 1.40 1.53 0.70", "O 104 (InGa2) 2.54 4.70 5.20 4.91 5.37 0.22", "O 139 (Ga3) 2.79 5.70 5.66 5.33 5.85 0.39", "O 80 (InGa2) 2.81 5.41 6.11 5.77 6.30 0.55", "O 177 (InGa2) 2.96 4.59 4.71 4.38 4.91 0.64", "Ga 65 (5 O) 3.03 18.3 22.2 22.3 22.9 0.55", "O 173 (In3Ga) 3.05 2.50 2.41 2.23 2.53 0.72", "Ga 59 (4 O) 3.18 12.5 11.9 11.9 12.4 0.77", "O 96 (Ga3) 3.28 4.99 4.81 4.51 4.98 0.13", "Ga 23 (4 O) 3.45 -14.8 -12.5 -12.5 -12.9 0.76", "O 156 (In2Ga) 3.45 5.04 4.72 4.31 5.01 0.79", "O 85 (Ga3) 3.49 5.62 5.76 5.54 5.90 0.67", "Ga 27 (6 O) 3.52 -11.7 -12.7 -12.8 -13.1 0.80", "O 114 (Ga3) 3.59 5.10 5.05 4.63 5.30 0.54", "In 3 (5 O) 3.74 286 356 352 373 0.33", "In 6 (6 O) 3.87 156 155 153 164 0.66", "O 89 (InGa2) 3.92 6.33 6.34 5.92 6.56 0.16", "Ga 51 (4 O) 3.94 14.8 14.6 14.5 15.0 0.93"]}, "run_times": ["r²SCAN ground state, with core levels and field gradients, in VASP, 2 runs (180 to 181 atoms): 622 to 778 s each on 16 vCPUs (AMD EPYC, Intel Xeon).", "LAK ground state, with core levels and field gradients, in VASP (181 atoms): 1,089 s on 16 vCPUs (AMD EPYC).", "HSE06 ground state, with core levels and field gradients, in VASP (181 atoms): 5,350 s on 16 vCPUs (Intel Xeon)."]}